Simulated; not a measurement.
{"title": "A matched pair for the selective deposition of Al₂O₃: AlMe₃, with aniline as the inhibitor, on Cu(111) and on Al₂O₃", "precursor": "AlMe₃ [trimethylaluminium]", "inhibitor": "aniline", "co-reactant": "H₂O [water]", "series": ["Selective deposition: AlMe₃ [trimethylaluminium], after each inhibitor, on two surfaces. The first is bare Cu(111), and the second is amorphous Al₂O₃ with 7.2 OH per nm²"], "method": "Plane-wave PAW DFT, on periodic slabs. Learned potentials quenched any glass and proposed the poses and paths, and r²SCAN+rVV10 refined the lowest, so it gives the structures, bond lengths and charges. The other functionals' energies are single points on those structures, with hybrids only where the slab has a gap. A lower pose or path may exist, and only a few sorts of first reaction were searched. On a layer those were up to three sorts at what is left of the surface, and one attack on the inhibitor.", "known_errors": "Such calculations failed our test of whether they predict a measured selectivity. A kinetic rule, which we fixed beforehand, turned their energies into a call of growth on one surface, on the other, or with no selectivity. It was right for 22 of 50 published cases (44%), where always saying “no selectivity” is right for 25. Of the 25 selective cases it got 6 and had 3 backwards, and it called 9 of the other 25 selective. Where all the functionals agreed it was right for 19 of 38. On 24 further cases it got 11, as does that same guess. This tests the slabs, the energies and that rule together, and says nothing of any one energy's accuracy. The simpler comparisons of rates that are given here weren't tested themselves, and neither they nor the methods' agreement should be read as a forecast of whether or where a film grows. Each surface is one small, ideal patch, which is taken to stay as it is. A rate is that of the most reactive site that was found, however scarce, so a face with few such sites can seem as reactive as one with many. Steps, grain boundaries, dirt, later reactions, the precursor's decomposition in the gas and the growth of nuclei are left out, so a ratio of first steps' rates isn't a film's selectivity. This method's transition states missed our check against measurements: r²SCAN+rVV10 put 18 of 19, mostly of small molecules on silicon and metals, lower against the gas than experiments do, and was off by 0.38 eV on average (76% of their mean size, or 3.7 decades in a rate at 250 °C), and rev-vdW-DF2 by 0.30 eV (59%). A second check judged r²SCAN+rVV10's mean errors by pass marks that we fixed beforehand. Its measurements are mostly of small molecules, and its desorptions mostly of weakly bound ones, near 200 K. The 55 free-energy barriers to desorption from metals were 22% off, mostly too high, which passes, but is no better than guessing one value for all (rev-vdW-DF2 was 30% off, mostly too low, and misses). Without Au and Ag r²SCAN+rVV10's error is 32%, which would miss. The 31 on bare oxides and graphite were 18% off, which passes (rev-vdW-DF2 was 29% off, and misses). The 20 prefactors of desorption were 1.5 decades off, mostly too high, which only just passes, but is no better than guessing one value for all. The 16 free-energy barriers to a first reaction on metals were 26% off, mostly too low, which misses (rev-vdW-DF2 was 26% off, mostly too low, and misses). The 14 free-energy barriers to a layer's decomposition on metals were 51% off, mostly too high, which misses, and is no better than guessing one value for all (rev-vdW-DF2 was 50% off, and misses). The worst was four times too high, in a perfect layer that left its fragments no free site, and 3 more layers gave no value. The 10 chances that a precursor reacts at a collision were 4.2 decades off, too high in 8, which misses, and is no better than guessing one value for all (rev-vdW-DF2 was 4.0 decades off, too high in 8, and misses). About half of those references are our estimates from the dose that saturates a face, whereas the calculation is for its best site. The 12 chances that H₂ or CH₄ reacts at a collision with a metal were 1.6 decades off, too high in 12, which passes (rev-vdW-DF2 was 1.0 decades off, too high in 10, and passes). The 43 full layers' densities were 27% off, which misses. On metals the outcome was right for 42 of 43 molecules that react on heating, and 18 of 27 that leave whole, which misses. Another 5 of its slowest cases hadn't ended. No rate was checked for a precursor of Mo, Ru or Hf, on a native oxide, or for any precursor on a layer. The Al₂O₃ slab isn't in its lowest form. The values here count from the slab as it was prepared, unless they say otherwise.", "definitions": "Energies are electronic ones, in eV, with no zero-point term. A binding energy, a top and a reaction energy count from the surface and the molecule apart, and are negative where they lie lower. A reaction's top is its highest saddle, or what stands in for one, and its products may lie higher still. Its barrier is that top above the whole molecule's bound state, as it's given. No barrier was searched between that state and the gas or a path's start, so the desorption barrier is taken as the binding's size. A reaction's values are those of the site where its path was followed, and its product may lie lower at another. A table of the fastest reaction's rates takes each method's own fastest at each temperature. But on a layer each reaction's way in from the gas was followed too, and gives the top where it's the harder step. A layer's loss counts from the intact layer, with any co-reactant apart. It's that of one of the better-held molecules, so a weaker one may go sooner, and the last ones later. A method that has no value for it is given r²SCAN+rVV10's in the fates. Those and the uptakes are a freshly dosed layer's, before any co-reactant. A star marks what is bound to the surface, and ·H a molecule or ligand that has taken up a hydrogen.", "rates": {"about": "Rates are by transition-state theory, from each named method's energies on r²SCAN+rVV10's structures, with a value for each temperature. The spread is the range of the methods' logarithms. rev-vdW-DF2 and optB88-vdW are close kin, so their agreement shows little. Gases are ideal, with their translation, rigid rotation, symmetry number and spin. Calculated vibrations are r²SCAN+rVV10's harmonic ones, of the whole molecule and of the surface's light atoms that it engages. A small imaginary one counts as real, and any under 50 cm⁻¹ is raised to that. Estimated vibrations come from a rule of ours, which turns a gas's rigid motions into soft vibrations and is fitted to calculated ones, so their prefactors are only typical ones. On 919 calculated states, most of them outside that fit, it misses the free energy's thermal part by 12% on average (about 13-fold in a rate at 280 °C), and by far more with bulky ligands, so it's shifted to match a like calculated state where there is one. For a bulky precursor that is bonded or reacting on an insulator's layer, that shift instead comes from fits of ours to how tightly its structure is held, made on about 4,000 calculated states. With each face left out in turn, they miss those states' thermal part by 5% on average (about threefold in a rate at 250 °C). They're less sure in the most crowded states, and at a top that is no saddle. On a conductor's layer the same fits are used, and are less sure, since they were made on insulators. They're corrected there by half of their mean miss on the clean face, for that precursor or else for others. Every site is taken to cover 0.2 nm², to match the calculated one, to ignore its neighbours and to trap each molecule that strikes it while it's empty. Desorption follows from that by detailed balance. “At once” marks a constant over kT/h, about 10¹³ s⁻¹, where this theory fails and no spread is given. A reaction's rate is how fast an unreacted site is converted for good, if that were its only reaction. A product can fall back until its by-product leaves, or until a further step uses it up, which is assumed to take a second. Only the time that a site spends unreacted is counted, so a rate can exceed that step's. A layer's group that leaves as a molecule counts as lost only once it's in the gas. An H atom that splits off an arriving molecule on a metal is assumed not to return. The rate includes the wait for a molecule, so it can't exceed the collisions, and methods that all reach that limit may still differ on the barrier. Tunnelling, other conformers and a weakly bound molecule's free gliding are left out, so the spread isn't the whole error. These are single steps on an ideal face, and not rates of growth.", "celsius": [150, 250, 350], "pressures_Pa": {"precursor": 10, "inhibitor": 100, "co-reactant": 100}}, "surfaces": {"Cu(111)": {"is": "bare Cu(111)", "work_function_eV": {"r²SCAN+rVV10": 4.93}}, "Al₂O₃": {"is": "amorphous Al₂O₃ with 7.2 OH per nm²", "note": "This is one patch of 1.1 nm² of one glass, whose sites differ from each other and from other patches'.", "slab's_band_edges_from_the_vacuum_eV": {"r²SCAN+rVV10": {"highest_filled": -6.72, "lowest_empty": -2.14}, "HSE06-D3(BJ)": {"highest_filled": -7.6, "lowest_empty": -1.92}}}}, "precursor_on_the_clean_surfaces": {"Cu(111)": {"cell": "0.88 nm², 64 atoms before the gas, 4×4 k-points and 510 eV", "whole_molecule": {"held_by": "3 bonds between its Al and the face's Cu and 1 bond between its C and the face's Cu", "shortest_distances_Å": {"its Al to the face's Cu": 2.52, "its C to the face's Cu": 2.2}, "its_most_stretched_bond": "Al–C, by 9%", "binding_energy_eV": {"r²SCAN+rVV10": -1.1, "rev-vdW-DF2": -0.74, "optB88-vdW": -0.77, "spread": "0.36 eV (33%)"}, "vibrations": "calculated", "desorption": {"log10_prefactor_per_second_at_250_C": 17.0, "log10_rate_constant_per_second": {"r²SCAN+rVV10": [4.9, 7.2, 8.8], "rev-vdW-DF2": [9.2, 10.7, 11.7], "optB88-vdW": [8.8, 10.4, 11.5], "spread": [4.3, 3.5, 2.9]}}}, "fastest_reaction_by_r²SCAN+rVV10_at_250_C": {"equation": "AlMe₃ → C₃H₈Al* + H*, by C–H scission", "doubts": ["Some of these results are doubtful; see the notes after them."], "sort": "scission of one of its C–H bonds", "lengths_at_its_top_Å": {"C–H, parting": 1.67}, "bader_charge_of_the_gas's_atoms_at_its_end_e": -0.49, "reaction_energy_eV": {"r²SCAN+rVV10": -0.92, "rev-vdW-DF2": -0.43, "optB88-vdW": -0.37, "spread": "0.55 eV (60%)"}, "vibrations": "calculated", "log10_prefactor_per_second_at_250_C": 12.5, "notes_on_the_results": {"doubts": ["By r²SCAN+rVV10 at 250 °C its H could return within a second, so its rate holds only if that H is carried off."]}}, "other_reactions": [{"equation": "AlMe₃ → AlMe₂* + Me*", "doubts": ["Some of these results are doubtful; see the notes after them."], "r²SCAN+rVV10": {"reaction_energy_eV": -1.12}, "notes_on_the_results": {"doubts": ["At 250 °C its product mostly falls back.", "Another proposed path, which might be lower, came to nothing in DFT."]}}]}, "Al₂O₃": {"cell": "1.11 nm², 111 atoms before the gas, 1×1 k-points and 540 eV", "doubts": ["Some of these results are doubtful; see the notes after them."], "whole_molecule": {"held_by": "1 bond between its Al and the face's O", "shortest_distances_Å": {"its Al to the face's O": 1.9}, "bader_charge_of_the_bound_molecule_e": 0.04, "binding_energy_eV": {"r²SCAN+rVV10": -1.9, "rev-vdW-DF2": -1.61, "optB88-vdW": -1.78, "HSE06-D3(BJ)": -1.93, "ωB97M-V": -1.89, "spread": "0.32 eV (17%)"}, "vibrations": "calculated", "desorption": {"log10_prefactor_per_second_at_250_C": 18.7, "log10_rate_constant_per_second": {"r²SCAN+rVV10": [-2.3, 1.7, 4.4], "rev-vdW-DF2": [4.5, 6.8], "optB88-vdW": [-0.9, 2.9, 5.4], "HSE06-D3(BJ)": [-2.7, 1.4, 4.2], "ωB97M-V": [-2.2, 1.8, 4.5]}}}, "fastest_reaction_by_r²SCAN+rVV10_at_250_C": {"equation": "O–H* + AlMe₃ → O–AlMe₂* + CH₄", "doubts": ["Some of these results are doubtful; see the notes after them."], "sort": "exchange of its Me with the face's O–H", "lengths_at_its_top_Å": {"O–H, parting": 1.27, "Al–C, parting": 2.11, "H–C, forming": 1.4, "Al–O, forming": 3.12}, "reaction_energy_with_the_by_product_in_the_gas_eV": {"r²SCAN+rVV10": -3.37, "rev-vdW-DF2": -3.1, "optB88-vdW": -3.31, "HSE06-D3(BJ)": -3.34, "ωB97M-V": -3.35, "spread": "0.27 eV (8%)"}, "desorption_barrier_of_the_by_product_eV": {"r²SCAN+rVV10": 0.2, "rev-vdW-DF2": 0.19, "optB88-vdW": 0.27, "HSE06-D3(BJ)": 0.23, "ωB97M-V": 0.22, "spread": "0.08 eV (40%)"}, "vibrations": "calculated", "log10_prefactor_per_second_at_250_C": 12.8, "notes_on_the_results": {"doubts": ["Another proposed path, which might be lower, came to nothing in DFT."]}}, "other_reactions": [{"equation": "AlMe₃ → AlMe₂* + Me*", "doubts": ["Some of these results are doubtful; see the notes after them."], "r²SCAN+rVV10": {"reaction_energy_eV": -1.95}, "notes_on_the_results": {"doubts": ["At 250 °C its product mostly falls back.", "Its reaction energy is that of a lower form of the product, to which no way was calculated."]}}], "notes_on_the_results": {"doubts": ["One of the face's protons moved to, or well towards, another atom under the bound molecule. The binding includes that, and no barrier to it was searched for."]}}}, "inhibitor_on_the_clean_surfaces": {"Cu(111)": {"cell": "0.88 nm², 64 atoms before the gas, 4×4 k-points and 510 eV", "whole_molecule": {"held_by": "1 bond between its N and the face's Cu", "shortest_distances_Å": {"its N to the face's Cu": 2.21}, "bader_charge_of_the_bound_molecule_e": 0.06, "binding_energy_eV": {"r²SCAN+rVV10": -1.18, "rev-vdW-DF2": -0.86, "optB88-vdW": -0.96, "spread": "0.32 eV (27%)"}, "vibrations": "calculated", "desorption": {"log10_prefactor_per_second_at_250_C": 17.2, "log10_rate_constant_per_second": {"r²SCAN+rVV10": [4.3, 6.8, 8.4], "rev-vdW-DF2": [8.1, 9.8, 11.0], "optB88-vdW": [6.9, 8.9, 10.2], "spread": [3.8, 3.0, 2.6]}}}, "fastest_reaction_by_r²SCAN+rVV10_at_250_C": {"equation": "aniline → NHPh* + H*, by N–H scission", "doubts": ["Some of these results are doubtful; see the notes after them."], "sort": "scission of its N–H bond", "lengths_at_its_top_Å": {"N–H, parting": 1.62}, "bader_charge_of_the_gas's_atoms_at_its_end_e": -0.78, "reaction_energy_eV": {"r²SCAN+rVV10": -0.78, "rev-vdW-DF2": -0.26, "optB88-vdW": -0.29, "spread": "0.52 eV (67%)"}, "vibrations": "calculated", "log10_prefactor_per_second_at_250_C": 12.5, "notes_on_the_results": {"doubts": ["By r²SCAN+rVV10 at 250 °C its H could return within a second, so its rate holds only if that H is carried off.", "Its reaction energy is that of a lower form of the product, to which no way was calculated."]}}, "other_reactions": [{"equation": "aniline → C₆H₆N* + H*, by C–H scission", "r²SCAN+rVV10": {"reaction_energy_eV": -0.48}}]}, "Al₂O₃": {"cell": "1.11 nm², 111 atoms before the gas, 1×1 k-points and 540 eV", "whole_molecule": {"held_by": "1 bond between its N and the face's Al", "shortest_distances_Å": {"its N to the face's Al": 2.1}, "its_most_stretched_bond": "N–C, by 3%", "bader_charge_of_the_bound_molecule_e": 0.04, "binding_energy_eV": {"r²SCAN+rVV10": -1.44, "rev-vdW-DF2": -1.32, "optB88-vdW": -1.52, "ωB97M-V": -1.55}, "vibrations": "calculated", "desorption": {"log10_prefactor_per_second_at_250_C": 18.0, "log10_rate_constant_per_second": {"r²SCAN+rVV10": [2.4, 5.4, 7.4], "rev-vdW-DF2": [3.9, 6.6, 8.4], "optB88-vdW": [1.5, 4.7, 6.8], "HSE06-D3(BJ)": [1.7, 4.8, 6.9], "ωB97M-V": [4.5, 6.6]}}}, "fastest_reaction_by_r²SCAN+rVV10_at_250_C": {"equation": "OH* + aniline → NHPh* + H₂O", "sort": "condensation of its N–H with the face's O–H group", "lengths_at_its_top_Å": {"N–H, parting": 1.31, "H–O, forming": 1.21, "Al–N, forming": 1.96}, "reaction_energy_with_the_by_product_in_the_gas_eV": {"r²SCAN+rVV10": 0.28, "rev-vdW-DF2": 0.31, "optB88-vdW": 0.21, "HSE06-D3(BJ)": 0.16, "ωB97M-V": 0.24, "spread": "0.15 eV (54%)"}, "the_same_with_the_product_settled_to_a_lower_form_which_the_rates_do_not_use_eV": {"r²SCAN+rVV10": 0.14, "rev-vdW-DF2": 0.18, "optB88-vdW": 0.05, "HSE06-D3(BJ)": -0.06, "ωB97M-V": 0.05, "spread": "0.24 eV (171%)"}, "desorption_barrier_of_the_by_product_eV": {"r²SCAN+rVV10": 0.61, "rev-vdW-DF2": 0.57, "optB88-vdW": 0.6, "HSE06-D3(BJ)": 0.6, "ωB97M-V": 0.57, "spread": "0.04 eV (7%)"}, "vibrations": "calculated", "log10_prefactor_per_second_at_250_C": 12.6}, "other_reactions": [{"equation": "aniline → NHPh* + H*, by N–H scission", "r²SCAN+rVV10": {"reaction_energy_eV": -0.71}, "notes_on_the_results": {"doubts": ["At 250 °C its product mostly falls back."]}}]}}, "inhibitor_layers": {"Cu(111)": {"form": "a layer of C₆H₆N from aniline, held by N–Cu bonds (aniline → C₆H₆N* + ½ H₂)", "height_Å": 6.4, "bonds_to_the_face": {"N–Cu": {"for_each_molecule": 2.0, "mean_Å": 2.04}}, "share_of_the_face_hidden_from_above": 1.0, "widest_opening_from_above_Å": 0.1, "widest_opening_with_one_missing_Å": 1.8, "energy_of_adding_the_first_eV": {"r²SCAN+rVV10": -0.46, "rev-vdW-DF2": -0.1, "optB88-vdW": -0.18, "spread": "0.36 eV (78%)"}, "loss_by_H₂O": {"equation": "C₆H₆N* + H₂O → aniline + OH*", "doubts": ["Some of these results are doubtful; see the notes after them."], "reaction_energy_with_the_by_product_in_the_gas_eV": {"r²SCAN+rVV10": 0.24, "rev-vdW-DF2": 0.18, "optB88-vdW": 0.34, "spread": "0.16 eV (67%)"}, "the_same_with_the_product_settled_to_a_lower_form_which_the_rates_do_not_use_eV": {"r²SCAN+rVV10": 0.1, "rev-vdW-DF2": 0.03, "optB88-vdW": 0.17, "spread": "0.14 eV (140%)"}, "vibrations": "calculated", "log10_rate_per_molecule_per_second": {"r²SCAN+rVV10": [0.7, 0.9, 1.0], "rev-vdW-DF2": [-0.9, -0.4, 0.0], "optB88-vdW": [-0.5, 0.0, 0.3], "spread": [1.3, 1.0]}, "notes_on_the_results": {"doubts": ["The layer is crowded, in that its weakest molecule gains 0.6 eV less than a lone one in r²SCAN+rVV10. Any one molecule's loss can relieve that, so a fast loss may only thin the layer."]}}, "notes_on_the_results": {"doubts": ["At 200 °C, with the inhibitor at 100 Pa and what it gives off at 0.1 Pa, this layer's free energy is about 1.2 eV a cell above that of the clean face, by r²SCAN+rVV10 and a lone molecule's thermal terms. So it would fill only with more of the inhibitor, or less of that gas."]}}, "Al₂O₃": {"form": "a layer of C₆H₆N from aniline, held by N–Al bonds, in place of some of the face's OH (aniline + OH* → C₆H₆N* + H₂O)", "molecules_in_the_cell": 5, "molecules_per_nm2": 4.5, "height_Å": 4.5, "bonds_to_the_face": {"N–Al": {"for_each_molecule": 1.4, "mean_Å": 1.93}}, "hydrogen_bonds": {"the face's O–H to its N": {"for_each_molecule": 0.4, "mean_Å": 2.1}}, "share_of_the_face_hidden_from_above": 0.94, "widest_opening_from_above_Å": 1.5, "widest_opening_with_one_missing_Å": 2.7, "face's_protons_left_in_the_cell": {"O–H": 3}, "energy_of_adding_the_first_eV": {"r²SCAN+rVV10": 0.14, "rev-vdW-DF2": 0.19, "optB88-vdW": 0.05, "HSE06-D3(BJ)": -0.06, "ωB97M-V": 0.06, "spread": "0.25 eV (179%)"}, "loss_by_heat": {"equation": "C₆H₆N* + H* → aniline", "doubts": ["Some of these results are doubtful; see the notes after them."], "note": "In r²SCAN+rVV10 its top is crossed far faster than this, and the rate is set by the escape of what leaves.", "reaction_energy_with_the_by_product_adsorbed_eV": {"r²SCAN+rVV10": -0.53, "rev-vdW-DF2": -0.49, "optB88-vdW": -0.52, "HSE06-D3(BJ)": -0.57, "ωB97M-V": -0.64, "spread": "0.15 eV (28%)"}, "reaction_energy_with_the_by_product_in_the_gas_eV": {"r²SCAN+rVV10": 1.11, "rev-vdW-DF2": 1.03, "optB88-vdW": 1.32, "HSE06-D3(BJ)": 1.11, "ωB97M-V": 1.23, "spread": "0.29 eV (26%)"}, "vibrations": "calculated", "log10_rate_per_molecule_per_second": {"r²SCAN+rVV10": [0.8, 4.2, 6.6], "rev-vdW-DF2": [2.2, 5.4, 7.5], "optB88-vdW": [-1.5, 2.4, 5.0], "HSE06-D3(BJ)": [0.4, 3.9, 6.3], "ωB97M-V": [-1.8, 2.1, 4.8], "spread": [4.0, 3.3, 2.7]}, "notes_on_the_results": {"doubts": ["The layer is crowded, in that its weakest molecule gains 0.3 eV less than a lone one in r²SCAN+rVV10. Any one molecule's loss can relieve that, so a fast loss may only thin the layer."]}}, "loss_by_H₂O": {"equation": "C₆H₆N* + H₂O → aniline + OH*", "doubts": ["Some of these results are doubtful; see the notes after them."], "reaction_energy_with_the_by_product_in_the_gas_eV": {"r²SCAN+rVV10": -0.2, "rev-vdW-DF2": -0.22, "optB88-vdW": -0.02, "HSE06-D3(BJ)": -0.06, "ωB97M-V": 0.0, "spread": "0.22 eV (110%)"}, "vibrations": "calculated", "log10_rate_per_molecule_per_second": {"r²SCAN+rVV10": [-2.2, -1.3, -0.8], "rev-vdW-DF2": [-2.4, -1.7, -1.1], "optB88-vdW": [-2.3, -1.5, -1.0], "HSE06-D3(BJ)": [-3.9, -2.8, -2.1], "ωB97M-V": [-3.9, -2.8, -2.1], "spread": [1.7, 1.5, 1.3]}, "notes_on_the_results": {"doubts": ["A stretch of its way has no located saddle, and a higher one may lie there.", "The layer is crowded, in that its weakest molecule gains 0.3 eV less than a lone one in r²SCAN+rVV10. Any one molecule's loss can relieve that, so a fast loss may only thin the layer."]}}, "notes_on_the_results": {"doubts": ["At 200 °C, with the inhibitor at 100 Pa and what it gives off at 0.1 Pa, this layer's free energy is about 1.2 eV a cell above that of the clean face, by r²SCAN+rVV10 and a lone molecule's thermal terms. So it would fill only with more of the inhibitor, or less of that gas."]}}}, "precursor_on_a_full_layer": {"Al₂O₃": {"note": "These take the layer as given, though r²SCAN+rVV10 doesn't show it to stay at 150 or 250 or 350 °C.", "cell": "1.11 nm², with 166 atoms in the slab and its layer, 1×1 k-points and a cutoff of 540 eV", "whole_molecule": {"held_by": "bonding of its Al to an inhibitor's C", "shortest_distances_Å": {"its Al to an inhibitor's C": 2.53}, "height_of_its_Al_above_the_undisturbed_layer's_highest_heavy_atom_Å": 2.0, "bader_charge_of_the_bound_molecule_e": -0.02, "binding_energy_eV": {"r²SCAN+rVV10": -0.5, "rev-vdW-DF2": -0.38, "optB88-vdW": -0.53, "HSE06-D3(BJ)": -0.51, "ωB97M-V": -0.52, "spread": "0.15 eV (30%)"}, "vibrations": "estimated", "desorption": {"log10_rate_constant_per_second": {"r²SCAN+rVV10": ["at once", "at once", "at once"], "rev-vdW-DF2": ["at once", "at once", "at once"], "optB88-vdW": [12.6, "at once", "at once"], "HSE06-D3(BJ)": [12.9, "at once", "at once"], "ωB97M-V": [12.7, "at once", "at once"]}}}, "fastest_reaction_by_r²SCAN+rVV10_at_250_C": {"equation": "O–H* + AlMe₃ → O–AlMe₂* + CH₄", "sort": "exchange of its Me with the face's O–H", "lengths_at_its_top_Å": {"O–H, parting": 1.22, "Al–C, parting": 2.08, "H–C, forming": 1.42, "Al–O, forming": 3.27}, "reaction_energy_with_the_by_product_in_the_gas_eV": {"r²SCAN+rVV10": -2.26, "rev-vdW-DF2": -2.02, "optB88-vdW": -2.25, "HSE06-D3(BJ)": -2.25, "ωB97M-V": -2.51, "spread": "0.49 eV (22%)"}, "desorption_barrier_of_the_by_product_eV": "The products lie under 0.1 eV higher apart than where the path ended, which may be a strained state.", "vibrations": "calculated and estimated", "log10_prefactor_per_second_at_250_C": 9.8}, "other_reactions": [{"equation": "[C₆H₅N]H* + AlMe₃ → [C₆H₅N]AlMe₂* + CH₄, where the inhibitor's group is in square brackets", "doubts": ["Some of these results are doubtful; see the notes after them."], "r²SCAN+rVV10": {"reaction_energy_with_the_by_product_in_the_gas_eV": 0.01}, "notes_on_the_results": {"doubts": ["Other bonds changed too, or an inhibitor was pushed up, and the energies include that."]}}]}}, "precursor_on_a_layer_with_one_molecule_missing": {"Cu(111)": {"note": "These take the layer as given, though r²SCAN+rVV10 doesn't show it to stay at 350 °C.", "whole_molecule": {"held_by": "no bond or hydrogen bond, going by distances", "shortest_distances_Å": {"its Al to an inhibitor's C": 2.63}, "height_of_its_Al_above_the_undisturbed_layer's_highest_heavy_atom_Å": 1.9, "bader_charge_of_the_bound_molecule_e": -0.01, "binding_energy_eV": {"r²SCAN+rVV10": -0.57, "rev-vdW-DF2": -0.48, "optB88-vdW": -0.66, "spread": "0.18 eV (32%)"}, "vibrations": "estimated", "desorption": {"log10_prefactor_per_second_at_250_C": 15.9, "log10_rate_constant_per_second": {"r²SCAN+rVV10": [10.4, 11.5, 12.2], "rev-vdW-DF2": [11.5, 12.4, 12.9], "optB88-vdW": [9.3, 10.6, 11.4], "spread": [2.2, 1.8, 1.5]}}}, "fastest_reaction_by_r²SCAN+rVV10_at_250_C": {"equation": "[C₆H₆N]* + AlMe₃ → Me* + [C₆H₆N]AlMe₂, where the inhibitor's group is in square brackets", "doubts": ["Some of these results are doubtful; see the notes after them."], "sort": "an attack at the N that anchors the inhibitor, with a ligand going to the face's Cu", "lengths_at_its_top_Å": {"Al–C, parting": 1.99, "Al–N, forming": 2.57}, "reaction_energy_with_the_by_product_in_the_gas_eV": {"r²SCAN+rVV10": -0.13, "rev-vdW-DF2": -0.26, "optB88-vdW": -0.09, "spread": "0.17 eV (131%)"}, "desorption_barrier_of_the_by_product_eV": "The products lie under 0.1 eV higher apart than where the path ended, which may be a strained state.", "vibrations": "estimated", "log10_prefactor_per_second_at_250_C": 8.3, "notes_on_the_results": {"doubts": ["Its saddle wasn't followed down to the reactants and the products."]}}, "other_reactions": [{"equation": "AlMe₃ → C₃H₈Al* + H*, by C–H scission", "r²SCAN+rVV10": {"reaction_energy_eV": 0.22}}]}, "Al₂O₃": {"note": "These take the layer as given, though r²SCAN+rVV10 doesn't show it to stay at 150 or 250 or 350 °C.", "cell": "1.11 nm², with 155 atoms in the slab and its layer, 1×1 k-points and a cutoff of 540 eV", "whole_molecule": {"held_by": "no bond or hydrogen bond, going by distances", "shortest_distances_Å": {"its Al to an inhibitor's C": 2.77}, "height_of_its_Al_above_the_undisturbed_layer's_highest_heavy_atom_Å": -0.7, "bader_charge_of_the_bound_molecule_e": -0.01, "binding_energy_eV": {"r²SCAN+rVV10": -1.01, "rev-vdW-DF2": -0.85, "optB88-vdW": -1.08, "HSE06-D3(BJ)": -0.99, "ωB97M-V": -1.1, "spread": "0.25 eV (25%)"}, "vibrations": "estimated", "desorption": {"log10_prefactor_per_second_at_250_C": 15.9, "log10_rate_constant_per_second": {"r²SCAN+rVV10": [5.2, 7.3, 8.6], "rev-vdW-DF2": [7.1, 8.8, 9.9], "optB88-vdW": [4.4, 6.6, 8.1], "HSE06-D3(BJ)": [5.4, 7.5, 8.8], "ωB97M-V": [4.1, 6.3, 7.9], "spread": [3.0, 2.5, 2.0]}}}, "fastest_reaction_by_r²SCAN+rVV10_at_250_C": {"equation": "[C₆H₅N]H* + AlMe₃ → [C₆H₅N]AlMe₂* + CH₄, where the inhibitor's group is in square brackets", "sort": "an attack at the inhibitor's own N–H", "lengths_at_its_top_Å": {"N–H, parting": 1.29, "Al–C, parting": 2.13, "H–C, forming": 1.46, "Al–N, forming": 1.99}, "reaction_energy_with_the_by_product_in_the_gas_eV": {"r²SCAN+rVV10": -1.25, "rev-vdW-DF2": -1.11, "optB88-vdW": -1.28, "HSE06-D3(BJ)": -1.22, "ωB97M-V": -1.33, "spread": "0.22 eV (18%)"}, "desorption_barrier_of_the_by_product_eV": "The products lie under 0.1 eV higher apart than where the path ended, which may be a strained state.", "vibrations": "calculated and estimated", "log10_prefactor_per_second_at_250_C": 9.2}, "other_reactions": [{"equation": "O–H* + AlMe₃ → O–AlMe₂* + CH₄", "r²SCAN+rVV10": {"reaction_energy_with_the_by_product_in_the_gas_eV": -2.1}}, {"equation": "AlMe₃ → AlMe₂* + Me*", "doubts": ["Some of these results are doubtful; see the notes after them."], "r²SCAN+rVV10": {"reaction_energy_eV": -1.19}, "notes_on_the_results": {"doubts": ["At 250 °C its product mostly falls back.", "Other bonds changed too, or an inhibitor was pushed up, and the energies include that."]}}]}}, "run_times": {"about": "Measured hours of all the calculations that this pair draws on, most of which other records share. A card is a GPU.", "programs": ["dft", "dft", "PET-MAD-S 1.6.0", "simple-dftd3 1.7"], "r²SCAN+rVV10": {"core_hours": 1260.07}, "rev-vdW-DF2": {"core_hours": 217.07}, "optB88-vdW": {"core_hours": 190.22}, "HSE06-D3(BJ)": {"core_hours": 8.49, "card_hours": 0.2}, "ωB97M-V": {"core_hours": 82.71, "card_hours": 0.32}, "searches, and other runs": {"core_hours": 792.74, "card_hours": 0.34}}}